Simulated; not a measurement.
{"step": "Cu(acac)2* → Cu(acac)* + acac*", "covered_by": "acac*, 2 in the cell, or 1.1 a nm²", "abbreviations": {"acac": "acetylacetonate, C5H7O2"}, "face": "θ-CuAl₂(001)", "about": "Part of a network of reactions for the thermal atomic layer deposition of CuAl2 on itself. The slab was cut from the crystal at rev-vdW-DF2's lattice (a = 6.044, c = 4.870 Å), and is 7.1 Å thick, with its lowest 55% of atoms held and Al outermost. In rev-vdW-DF2 it had the lowest surface energy of 29 endings of 9 low-index faces that aren't polar, each in its smallest cell, at chemical potentials midway between those of the film's equilibria with its two neighbouring solids. In rev-vdW-DF2's tests of this slab with Cl, CO and an adatom, a finer k-mesh than the energies' moved an energy of adsorption by up to 0.07 eV (5.8%), a wider cell (where the site was the same) by 0.02 eV (1.8%), and more held layers by 0.10 eV (8.0%), where the percentages are of those energies' mean size. The film is taken to be this form of the crystal, though it may grow in another, or be amorphous.", "method": "Plane-wave PAW DFT in our DFT code. rev-vdW-DF2 made the structures and vibrations, from starts that learned potentials proposed, and r²SCAN+rVV10, optB88-vdW and RPBE are single points on those structures. optB88-vdW is close kin to rev-vdW-DF2, so their agreement shows little. RPBE has no dispersion, so it binds large fragments too weakly, to the slab and to each other. A star marks what is adsorbed. Energies are electronic, with no zero-point energy unless they say so. PET-MAD ran with D3 dispersion. The slab is Al80Cu30, with its lowest 60 atoms held, in a cell of 1.83 nm² by 25 Å, with a dipole correction. Its k-mesh is 2×2 shifted for structures and 3×3 for energies, which are extrapolated from a Gaussian smearing of 0.2 eV. Each energy had a search for lower electronic states. rev-vdW-DF2's also tested for a magnet, and the other methods have spin only where it found one. In a bond or a structure the slab's atoms are marked (s) and the layer's (l), and z is from the slab's highest atom under the layer alone. Atoms count as bonded within 1.22 times the sum of their covalent radii plus 0.1 Å, and hollows of different stacking aren't told apart. Wavenumbers are with the slab held still, so by the reduced mass the stretch of a bond to one of its atoms is too low, by up to about half where that atom is much the lighter. The layer is held still too, so the stretch of a heavy atom's bond to one of its light atoms can be several times too low. The layer's copies are spectators, and whatever the equation names is added to them. Every structure has that same count, which stay whole on the slab but are arranged anew, and its energy is taken against the layer alone, as its own search arranged it, which needn't be the lowest way. What is added can squeeze the spectators into the rest of a small cell, which can cost more than on a wide face at this coverage. Only a metal atom that is added, bare or in a complex, may bond to spectators, and not if one of its ligands is their like. Any other bond to one counts as another species, and so as another step. Whether such a layer would form, or last at a process's temperature, isn't tested here. Each reactant and product is at its lowest found, in a cell of its own with the whole layer. But Cu(acac)2* was sought by landing the free molecule, so a lower form may lie behind a barrier. A path may pass through such a form, and the values still count from the given one.", "the_layer_alone_in_rev-vdW-DF2": {"copies_by_their_bonds": {"C to 1 Al; O to 1 Al; O to 2 Al": 1, "C to 1 Al; O to 2 Al (×2)": 1}}, "search": "The learned potential PET-MAD began 32 scans, tried tops in 64 further arrangements of the spectators, and refined the lowest. Another search began from a low pose of Cu(acac)2* that DFT had relaxed. DFT tried only the lowest few paths, and a lower one may exist. Moves between sites, of the spectators too, are taken to be faster than the step.", "known_errors": ["Against 15 barriers of small molecules on Ru, Rh, Ir and NiAl, derived from measurements (three are those of functionals that match molecular beams, one of them RPBE), the mean absolute error was 0.41 eV (46% of the mean size) in rev-vdW-DF2, 0.50 (55%) in r²SCAN+rVV10, 0.35 (39%) in optB88-vdW and 0.16 (18%) in RPBE. On average rev-vdW-DF2 put the 7 from the gas 0.56 eV (77%) too low, the 5 splittings on the surface 0.29 eV (31%) too low and the 3 recombinations 0.28 eV (22%) too high. In rev-vdW-DF2, 29 differences between them of over 0.2 eV (0.87 on average) were 58% off, and 86% had the right sign. So rev-vdW-DF2 missed our pass mark (0.2 eV and 25%, with differences under 50% off and 85% right in sign). RPBE met it. Trends between faces are barely tested. No measured case had a halogen, a precursor or a large ligand, or was on Mo or a silicide.", "In all 26 whole reactions that were checked against tabulated enthalpies (of metal halides, carbonyls and RuO₄), all four methods put the way from the gaseous precursor to the film too far uphill, by a mean 1.6 to 1.9 eV a molecule (47% to 57% of the mean size). Their spread doesn't show this error, and how it's shared among the steps is unknown.", "That check is of clean faces. Among spectators only two values were checked, water's binding among O on Ru and CO's barrier to burning among O on Rh (with 0.44 of a layer, against the measured 0.5), and the mean absolute error was 0.18 eV (20% of the mean size) in rev-vdW-DF2, 0.33 (37%) in r²SCAN+rVV10, 0.18 (21%) in optB88-vdW and 0.27 (30%) in RPBE. These are too few for a pass.", "A lower arrangement may exist. A fragment that is no step's reactant has seldom had such a start.", "Of 161 random states and tops on covered faces, a search twice as long from another seed found one lower by over 0.1 eV for 29 (18%), by 1.12 eV at most, and only a higher one for 25. It found one for 1 of the 2 that had none.", "In 14 random cases with no spin in the narrower cells, VASP's r²SCAN+rVV10 gave the saddles' heights over their two ends within 0.008 eV of this program's on average (1.0% of their mean size), and 0.04 eV at worst."], "outcome": "The top is a saddle that was converged on DFT's forces, with a negative curvature along its mode. DFT relaxations from its two sides gave the structures before and after it. Those could stop at 0.05 eV/Å, so either may be a shelf and no true minimum.", "top_above_the_reactants_eV": {"covered": {"rev-vdW-DF2": 0.08, "r²SCAN+rVV10": 0.21, "optB88-vdW": 0.08, "RPBE": 0.04, "range": "0.17 eV, 166% of their mean size (0.13 eV without RPBE)"}}, "top_above_the_free_molecule_eV": {"covered": {"rev-vdW-DF2": -4.75, "r²SCAN+rVV10": -4.66, "optB88-vdW": -5.16, "RPBE": -1.88, "range": "3.28 eV, 80% of their mean size (0.50 eV without RPBE)", "signs": "agree"}, "clean": {"rev-vdW-DF2": -4.19, "r²SCAN+rVV10": -4.18, "optB88-vdW": -4.51, "RPBE": -1.93}}, "rise_of_the_top_from_the_clean_face_eV": {"rev-vdW-DF2": -0.56, "r²SCAN+rVV10": -0.48, "optB88-vdW": -0.65, "RPBE": 0.06, "range": "0.71 eV, 162% of their mean size (0.17 eV without RPBE)", "signs": "differ, but only by RPBE's"}, "entrance": "PET-MAD pressed the molecule through the layer onto the slab and lifted it off in several ways, and DFT relaxed only the highest point of the lowest one or two, with the height of its centre held and springs that keep its bonds from stretching far, which can raise it. A point whose layer then moved by over 0.8 Å is passed over, so the easiest way in may be lower. It lay 5.4 Å from the slab, and at -0.18 eV against the free molecule in rev-vdW-DF2. So no clear barrier over the gas was seen, but the potential may hide one further in. The layer moved by up to 0.3 Å in that relaxation, so a point further in may lie higher.", "rates": {"about": "By transition-state theory, at kT/h over the highest in free energy of the top and the two sides, with no tunnelling, diffusion or count of equivalent paths. Where two fragments meet, a constant is per site, and is to be multiplied by both coverages. The adsorbate's atoms vibrate harmonically on a rigid slab, with imaginary modes and those under 50 cm⁻¹ raised to that, which understates the entropy of what is loosely bound. They leave out the layer's own vibrations and the entropy of its arrangements. The products apart have no energy here, so no rise to them is counted.", "°C": [200, 300, 400], "forward": {"rev-vdW-DF2_zero_point_change_to_the_top_eV": -0.02, "rev-vdW-DF2_prefactor_over_the_top_at_300_°C_per_s": "2.5e+12", "log10_rate_constant_per_s": {"rev-vdW-DF2": [11.7, 11.8, 11.9], "r²SCAN+rVV10": [10.4, 10.7, 11.0], "optB88-vdW": [11.7, 11.9, 11.9], "RPBE": [12.2, 12.2, 12.3], "range": [1.8, 1.5, 1.3], "range_without_RPBE": [1.3, 1.2, 0.9]}}, "from_the_gas": {"about": "Of an ideal gas that is trapped at every collision, and then either leaves or takes this step, on 15 sites a nm². It assumes a free way to where the path begins, which may be a ready hole in the layer, so the real chance may be orders of magnitude lower.", "collisions_per_site_and_s_at_10_Pa": [5000.0, 4500.0, 4200.0], "log10_chance_per_collision_if_the_way_in_is_free": {"rev-vdW-DF2": [0.0, 0.0, 0.0], "r²SCAN+rVV10": [0.0, 0.0, 0.0], "optB88-vdW": [0.0, 0.0, 0.0], "RPBE": [0.0, 0.0, 0.0], "range": [0.0, 0.0, 0.0], "range_without_RPBE": [0.0, 0.0, 0.0]}}}, "in_rev-vdW-DF2": {"apart": {"Cu(acac)2*": "Cu to 4 Al and 1 Cu; C to 1 Al; O to 2 Al; O to 1 Al (×3)"}, "along_the_path": {"before": {"eV_against_the_top_on_the_structures_mesh": -0.1, "parting_Cu1–O15_Å": 2.12, "bonded": "Cu to 4 Al and 1 Cu; C to 1 Al; O to 2 Al; O to 1 Al (×3)"}, "top": {"eV_against_the_top_on_the_structures_mesh": 0.0, "parting_Cu1–O15_Å": 3.07, "bonded": "Cu to 4 Al and 1 Cu; C to 1 Al; O to 2 Al; O to 1 Al (×3)"}, "after": {"eV_against_the_top_on_the_structures_mesh": -0.03, "parting_Cu1–O15_Å": 3.33, "bonded": "Cu to 4 Al and 1 Cu; C to 1 Al; O to 2 Al (×2); O to 1 Al (×2)"}}, "at_the_top": {"bonds_to_the_slab_Å": {"Cu1–Cu(s)": [2.35], "Cu1–Al(s)": [2.46, 2.62, 2.64, 2.9], "C6–Al(s)": [2.08], "O7–Al(s)": [1.87, 1.89], "O15–Al(s)": [1.82], "O21–Al(s)": [1.88], "O29–Al(s)": [1.91]}, "own_bonds_Å": {"C2–C6": 1.52, "C6–O7": 1.53, "C6–C8": 1.48, "C8–C10": 1.35, "C10–C11": 1.5, "C10–O15": 1.36, "C16–C20": 1.49, "C20–O21": 1.32, "C20–C22": 1.4, "C22–C24": 1.4, "C24–C25": 1.49, "Cu1–O29": 2.2, "C24–O29": 1.32}, "bader_charge_e": -3.95, "bader_charges_e": {"Cu1": -0.26, "C2": 0.02, "C6": -0.2, "O7": -1.42, "C8": -0.07, "C10": 0.52, "C11": 0.04, "O15": -1.37, "C16": 0.01, "C20": 0.64, "O21": -1.33, "C22": -0.03, "C24": 0.65, "C25": 0.02, "O29": -1.33}, "work_function_eV": {"the_layer_alone": 3.69, "with_it": 3.34}, "wavenumbers_cm-1": "40 49 53 77 88 93 107 115 126 129 147 154 169 171 182 188 213 222 224 239 253 254 281 283 319 369 401 411 466 470 481 521 531 579 590 616 629 688 759 798 884 904 920 937 981 990 992 998 1003 1009 1015 1058 1146 1153 1182 1244 1301 1307 1338 1341 1344 1352 1354 1402 1407 1411 1414 1419 1424 1428 1444 1511 1613 2893 2898 2901 2912 2949 2957 2958 2964 3021 3026 3035 3037 3064 3093", "to_the_nearest_spectators_Å": ["H3–O(l) 2.53", "Cu1–H(l) 2.71"], "structure_Å": "Cu1 0.00 0.00 0.90; C2 -4.46 -2.68 2.28; H3 -4.90 -3.53 2.82; H4 -5.25 -2.26 1.64; H5 -4.16 -1.90 3.01; C6 -3.25 -3.13 1.49; O7 -2.72 -1.89 0.77; C8 -2.24 -3.73 2.39; H9 -2.67 -4.31 3.22; C10 -0.89 -3.70 2.30; C11 0.03 -4.40 3.25; H12 -0.52 -4.88 4.07; H13 0.76 -3.69 3.68; H14 0.61 -5.18 2.72; O15 -0.23 -3.03 1.32; C16 3.80 -1.65 2.87; H17 4.38 -2.01 2.00; H18 3.27 -2.53 3.27; H19 4.50 -1.26 3.62; C20 2.81 -0.62 2.43; O21 1.94 -1.01 1.52; C22 2.77 0.65 3.01; H23 3.43 0.82 3.87; C24 1.98 1.74 2.61; C25 2.01 3.05 3.33; H26 0.98 3.38 3.54; H27 2.45 3.81 2.66; H28 2.59 3.01 4.25; O29 1.24 1.71 1.53; Cu(s) 0.14 -0.37 -1.42; Al(s) -1.79 1.26 -0.22; Al(s) 1.67 1.60 -0.32; Al(s) -1.07 -2.21 -0.08; Al(s) 2.07 -1.69 -0.23; Al(s) -3.46 -4.37 -0.17; Al(s) -3.89 -1.24 -0.53; O(l) -5.70 -5.40 1.32; H(l) -2.01 0.29 2.69"}}, "notes": ["On the clean face, the Cu–O distance is already 2.24 Å in the minimum before the saddle, which is past what counts as a bond. ", "The two faces' tops are bound in unlike ways, so their difference includes a change of path."], "doubts": ["Some of these results are doubtful; see the notes after them."], "notes_on_the_results": {"doubts": ["On PET-MAD 23 of 56 starts of Cu(acac)2* broke up, so it may split where it reaches the slab, as most of those starts put it in a ready hole in the layer. Its state is only the lowest that stayed whole.", "On a rigid slab the saddle has no imaginary mode, so its lowest one is left out of the rates.", "The clean face's top moves an atom of the slab by 0.88 Å, so it doesn't simply lie on the face as that was cut."]}, "run_times": ["a search for a fragment's layers with the learned potential PET-MAD (250 atoms): 6,349 s on 16 vCPUs (AMD EPYC).", "anneals by molecular dynamics, and relaxations with a learned potential, and not DFT (138 atoms): 85 s on one shared H100.", "relaxations with a learned potential, and not DFT (138 atoms): 3 s on one shared H100.", "rev-vdW-DF2 relaxation of a slab in our DFT code, 5 runs (138 atoms): 132 to 629 s each on 16 vCPUs (AMD EPYC, Intel Xeon).", "rev-vdW-DF2 single point on a slab in our DFT code, with a search for lower electronic states, 3 runs (138 atoms): 54 to 561 s each on 16 vCPUs (AMD EPYC, Intel Xeon).", "a search for a fragment's poses with the learned potential PET-MAD (139 atoms): 1,261 s on 16 vCPUs (AMD EPYC).", "a search for a step's saddles with the learned potential PET-MAD, 3 runs (139 to 167 atoms): 2,091 to 4,146 s each on 16 vCPUs (AMD EPYC).", "a search for a fragment's poses among spectators with the learned potential PET-MAD (167 atoms): 5,643 s on 16 vCPUs (Intel Xeon).", "rev-vdW-DF2 search for a saddle and its ends in our DFT code, with the learned potential PET-MAD choosing the steps, 3 runs (167 atoms): 565 to 4,782 s each on 16 vCPUs (AMD EPYC, Intel Xeon).", "r²SCAN+rVV10 single point on a slab in our DFT code, with a search for lower electronic states, 2 runs (138 to 167 atoms): 315 to 341 s each on 16 vCPUs (Intel Xeon).", "optB88-vdW single point on a slab in our DFT code, with a search for lower electronic states, 2 runs (138 to 167 atoms): 137 to 148 s each on 16 vCPUs (Intel Xeon).", "RPBE single point on a slab in our DFT code, with a search for lower electronic states, 2 runs (138 to 167 atoms): 80 to 187 s each on 16 vCPUs (AMD EPYC, Intel Xeon).", "a run of our DFT code that needed more memory (167 atoms): 506 s on 16 vCPUs (AMD EPYC).", "rev-vdW-DF2 single point on a slab in our DFT code, with a search for lower electronic states (167 atoms): 223 s on 32 vCPUs (AMD EPYC).", "rev-vdW-DF2 force constants of an adsorbate by finite differences in our DFT code, 5 runs (167 atoms): 757 to 2,013 s each on 16 vCPUs (AMD EPYC, Intel Xeon)."]}